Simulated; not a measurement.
{"formula": "MoMn4Zn", "space_group": "F-43m", "property": "relaxed structure and formation energy", "method": {"name": "r²SCAN", "program": "dft", "known_error": "On magnetic metals in our tests, it missed measured formation enthalpies by 0.08 eV per atom and volumes by 2% on average. Its competing phases and elements may have used any of our builds. Put on one zero, their energies agreed within 0.13 meV per atom in nine of ten, but about one magnetic run in fifty ended in another state."}, "notes": ["A learned potential took the relaxation's first steps, and DFT finished it. No distortion of lower symmetry was looked for, except any that an order of spins or orbitals brings, so the crystal may be unstable against one.", "The hull is built from a list of measured and predicted phases of these elements, in the same method. Most of those were relaxed by a learned potential and then loosely by DFT, which in a few left the potential's cell as it was.", "In our tests the cohesive energies of 22 transition metals missed by 0.4 eV per atom on average, and a compound carries its elements' errors in proportion.", "The states at the Fermi level are averaged over about 0.1 eV.", "The formation energy is relative to bcc Mo, antiferromagnetic δ-Mn (lower in r²SCAN than its usual form) and hcp Zn.", "Our list of phases has no other structure of this formula, so none was compared.", "r²SCAN can give a metal moments that are too large, or that the real one lacks, and can choose the wrong order."], "caution": "Some of these results are doubtful; see the notes after them.", "values": {"formation_energy_eV_per_atom": 0.194, "energy_above_hull_meV_per_atom": 241, "cohesive_energy_eV_per_atom": 3.14, "band_gap_eV": 0.0, "states_at_fermi_level_per_eV_per_atom": 0.77, "unenhanced_sommerfeld_coefficient_mJ_per_K2_per_mol_of_atoms": 1.81, "density_g_per_cm3": 8.18, "volume_Å3_per_atom": 12.89, "magnetic_order": "antiferromagnetic", "kind_of_order_is_decided_in_this_method": true, "net_moment_μB_per_formula_unit": 0.0, "dimensions_of_bonding": 3, "is_polar": false, "nearest_neighbours_Å": {"Mn–Mn": 2.37, "Mn–Zn": 2.8, "Mo–Mn": 2.81}, "neighbours": {"Mo": "12 Mn at 2.81 Å and 4 Zn at 2.93 Å", "Mn": "6 Mn (3 at 2.37 and 3 at 2.42 Å), 3 Zn at 2.80 Å and 3 Mo at 2.81 Å [icosahedron]", "Zn": "12 Mn at 2.80 Å and 4 Mo at 2.93 Å"}, "lowest_mixture_of_other_formulas": [{"formula": "Mn2Zn", "space_group": "I4/mmm", "share_of_atoms": 0.5, "formation_energy_eV_per_atom": -0.093, "structure_is_from": "our own calculations"}, {"formula": "Mn", "share_of_atoms": 0.333}, {"formula": "Mo", "share_of_atoms": 0.167}], "energy_above_that_mixture_meV_per_atom": 241}, "structure": {"cell": {"a": 6.763}, "sites": [["Mo", "4a", 0, 0, 0], ["Mn", "16e", 0.6237, 0.6237, 0.6237], ["Zn", "4c", 0.25, 0.25, 0.25]], "relaxed_in": "r²SCAN", "before_relaxation": {"source": "a calculated one from the Alexandria database", "space_group": "F-43m", "cell": {"a": 6.667}, "sites": [["Mo", "4a", 0, 0, 0], ["Mn", "16e", 0.624, 0.624, 0.624], ["Zn", "4c", 0.25, 0.25, 0.25]]}}, "notes_on_the_results": {"notes": ["In its magnetic order, a distortion shifts atoms by up to 0.04 Å, which is averaged out in the structure that is given."]}, "run_times": {"relaxation_and_ground_state": ["The learned potential PET-OMat, first guess at the structure, which DFT may not use (6 atoms): 8 s on 4 vCPUs (Intel Xeon).", "r²SCAN single point, 5 runs (6 atoms, spin-polarised): from 16 s (5×5×5 k-mesh) to 54 s (8×8×8 k-mesh, light settings) on 4 vCPUs (Intel Xeon), summing to 2.6 min.", "r²SCAN relaxation (6 atoms, 8×8×8 k-mesh, spin-polarised, 5 steps): 15 s on 4 vCPUs (Intel Xeon).", "r²SCAN relaxation, 3 runs (spin-polarised): from 13 s (12 atoms, 216 k-points, 7 steps) to 19 s (12 atoms, 256 k-points, 7 steps) on 16 vCPUs, summing to 47 s.", "r²SCAN single point, 24 runs: from 3 s (6 atoms, 432 k-points, light settings) to 48 s (12 atoms, 216 k-points, spin-polarised, light settings) on 4 vCPUs, summing to 7.8 min.", "r²SCAN single point, 4 runs (12 atoms, spin-polarised): from 9 s to 21 s (both of those: 216 k-points, light settings) on 16 vCPUs, summing to 60 s.", "r²SCAN single point with band energies (12 atoms, 576 k-points, bands at 157 k-points, spin-polarised): 49 s on 16 vCPUs (Intel Xeon).", "Together these used 85 vCPU-minutes."]}}